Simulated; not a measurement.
{"formula": "Ca3Rh2P3", "space_group": "Cmcm", "property": "Bader charges", "method": {"name": "r²SCAN, with Bader's analysis of the density", "program": "our DFT code", "known_error": "In our tests on over 100 crystals, our DFT code's and VASP's mean charges of an element differed by 0.01 e in the median, and by about 0.3 e at most, in perchlorates, where our DFT code's match a calculation with all the electrons."}, "notes": ["Sites are numbered by element in the order of the structure's list, and are given only where an element's atoms differ by 0.05 e or more.", "A Bader charge is not an oxidation state: in a salt it's usually smaller, and in an alloy it also counts how the atoms share the space.", "Our own script averages the atoms' charges, and gives any maximum of the density on a bond between two like atoms of a non-metal or metalloid to those atoms.", "Electrons between the atoms, as in an electride, count as an atom's unless the density has a maximum there."], "structure": {"cell": {"a": 4.092, "b": 10.847, "c": 13.821}, "sites": [["Ca", "4c", 0, 0.1594, 0.25], ["Ca", "8f", 0, 0.429, 0.113], ["Rh", "8f", 0, 0.2768, 0.5699], ["P", "4c", 0, 0.8453, 0.25], ["P", "8f", 0, 0.1231, 0.048]], "relaxed_in": "r²SCAN", "starting_structure": "a calculated one from the Alexandria database"}, "values": {"mean_charges_e": {"Ca": 1.38, "Rh": -0.52, "P": -1.03}, "charges_of_unlike_sites_e": {"P1": -1.64, "P2": -0.73}, "mean_basin_volumes_Å3": {"Ca": 13.6, "Rh": 20.2, "P": 24.1}}, "ground_state": {"method": "r²SCAN", "program": "our DFT code", "energy_above_hull_meV_per_atom": 95, "magnetic_order": "none"}, "run_times": {"this_property": ["Our DFT code, r²SCAN single point with Bader charges (16 atoms, 288 k-points): 34 s on 16 vCPUs (Intel Xeon)."]}}